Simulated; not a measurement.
{"formula": "Ca8MgPt2", "space_group": "C2/m", "property": "relaxed structure and formation energy", "method": {"name": "r²SCAN", "program": "our DFT code", "known_error": "On alloys and other crystals with few anions or none in our tests, it missed measured formation enthalpies by 0.05 eV per atom and volumes by 1.5% on average. Its competing phases and elements may have used any of our builds. Put on one zero, their energies agreed within 0.13 meV per atom in nine of ten, but about one magnetic run in fifty ended in another state."}, "notes": ["A learned potential took the relaxation's first steps, and DFT finished it. No distortion of lower symmetry was looked for, except any that an order of spins or orbitals brings, so the crystal may be unstable against one.", "The values with spin–orbit coupling rest on a further run, with no atom moved. All the others leave it out. In our tests on six compounds, our DFT code and VASP differed by 0.01 eV per atom on average in the coupling's effect on the formation energy.", "The hull is built from a list of measured and predicted phases of these elements, in the same method. Most of those were relaxed by a learned potential and then loosely by DFT, which in a few left the potential's cell as it was.", "In our tests the cohesive energies of 22 transition metals missed by 0.4 eV per atom on average, and a compound carries its elements' errors in proportion.", "The states at the Fermi level are averaged over about 0.1 eV.", "A label such as Ca1 counts that element's sites, in the structure's order.", "The formation energy is relative to fcc Ca, hcp Mg and fcc Pt.", "Our list of phases has no other structure of this formula, so none was compared."], "structure": {"cell": {"a": 9.195, "b": 13.534, "c": 5.8, "beta": 102.24}, "sites": [["Ca", "4g", 0, 0.2532, 0], ["Ca", "4i", 0.387, 0, 0.2133], ["Ca", "8j", 0.1954, 0.1358, 0.5812], ["Mg", "2a", 0, 0, 0], ["Pt", "4h", 0, 0.3158, 0.5]], "relaxed_in": "r²SCAN", "before_relaxation": {"source": "a calculated one from the Alexandria database", "space_group": "C2/m", "cell": {"a": 9.203, "b": 13.555, "c": 5.811, "beta": 102.57}, "sites": [["Ca", "4g", 0, 0.252, 0], ["Ca", "4i", 0.3872, 0, 0.2109], ["Ca", "8j", 0.1963, 0.1349, 0.5819], ["Mg", "2a", 0, 0, 0], ["Pt", "4h", 0, 0.3154, 0.5]]}}, "values": {"formation_energy_eV_per_atom": -0.447, "energy_above_hull_meV_per_atom": 42, "cohesive_energy_eV_per_atom": 3.15, "band_gap_eV": 0.0, "states_at_fermi_level_per_eV_per_atom": 0.78, "unenhanced_sommerfeld_coefficient_mJ_per_K2_per_mol_of_atoms": 1.84, "density_g_per_cm3": 3.46, "volume_Å3_per_atom": 32.06, "magnetic_order": "none", "formation_energy_with_spin_orbit_eV_per_atom": -0.431, "band_gap_with_spin_orbit_eV": 0.0, "states_at_fermi_level_with_spin_orbit_per_eV_per_atom": 0.78, "dimensions_of_bonding": 3, "is_polar": false, "nearest_neighbours_Å": {"Ca–Pt": 3.0, "Ca–Mg": 3.43}, "neighbours": {"Ca1": "2 Pt at 3.02 Å (147° apart), 1 Mg at 3.43 Å and 8 Ca at 3.62 to 3.81 Å", "Ca2": "2 Pt at 3.05 Å (109° apart), 1 Mg at 3.51 Å and 6 Ca (1 at 3.53, 3 at 3.55 and 2 at 3.78 Å)", "Ca3": "2 Pt at 3.00 and 3.01 Å (110° apart), 7 Ca at 3.44 to 3.81 Å and 2 Mg at 3.79 and 3.92 Å", "Mg": "12 Ca at 3.43 to 3.92 Å [cuboctahedron]", "Pt": "8 Ca at 3.00 to 3.05 Å [square antiprism]"}, "lowest_mixture_of_other_formulas": [{"formula": "Ca5Pt", "space_group": "Pnma", "share_of_atoms": 0.545, "formation_energy_eV_per_atom": -0.432, "structure_is_by_analogy": true}, {"formula": "Ca5Pt2", "space_group": "C2/c", "share_of_atoms": 0.318, "formation_energy_eV_per_atom": -0.738, "structure_is_from": "the Materials Project"}, {"formula": "CaMg2", "space_group": "P6_3/mmc", "share_of_atoms": 0.136, "formation_energy_eV_per_atom": -0.131, "structure_is_from": "the Materials Project"}], "energy_above_that_mixture_meV_per_atom": 42}, "notes_on_the_results": {"notes": ["The relaxed crystal is itself among the listed phases, one from Alexandria.", "No moments survive from a start with parallel spins."]}, "run_times": {"relaxation_and_ground_state": ["The learned potential PET-MAD, first guess at the structure, which DFT may not use (11 atoms): 10 s on 4 vCPUs (AMD EPYC).", "Our DFT code, r²SCAN single point, 2 runs (11 atoms): 11 s (96 k-points, light settings) and 32 s (24 k-points, spin-polarised) on 4 vCPUs (AMD EPYC).", "Our DFT code, r²SCAN single point, 2 runs (11 atoms): 11 s (96 k-points, spin-polarised, light settings) and 13 s (288 k-points) on 16 vCPUs (AMD EPYC).", "Our DFT code, r²SCAN relaxation (11 atoms, 128 k-points, 4 steps): 10 s on 16 vCPUs (AMD EPYC).", "Our DFT code, r²SCAN single point with band energies (11 atoms, 144 k-points, bands at 186 k-points): 15 s on 16 vCPUs (AMD EPYC).", "Our DFT code, r²SCAN single point with density of states (11 atoms, 75 k-points, 600-point k-mesh for the density of states): 9 s on 16 vCPUs (AMD EPYC).", "Our DFT code, r²SCAN+SOC single point with density of states (11 atoms, 75 k-points, 600-point k-mesh for the density of states): 43 s on 16 vCPUs (AMD EPYC).", "Together these used 30 vCPU-minutes."]}}